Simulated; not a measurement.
{"step": "Rh(CH2CHCH2)(CO)2* → Rh(CO)2* + CH2CHCH2*", "covered_by": "O*, 8 in the cell, or 7.5 a nm²", "face": "Rh(211)", "about": "Part of a network of reactions for the thermal atomic layer deposition of Rh on itself. The slab was cut from the crystal at rev-vdW-DF2's lattice (a = 3.811 Å), and is 8.4 Å thick, with its lowest 50% of atoms held. It has (111) terraces three atoms wide, between (100) steps. In rev-vdW-DF2's tests of this slab with Cl, CO and an adatom, a finer k-mesh than the energies' moved an energy of adsorption by up to 0.02 eV (1.3%), a wider cell (where the site was the same) by 0.006 eV (0.4%), and more held layers by 0.03 eV (1.7%), where the percentages are of those energies' mean size. The clean slab has no moment in rev-vdW-DF2, but r²SCAN+rVV10 has a magnetic state that is 2 meV an atom lower, which isn't used.", "method": "Plane-wave PAW DFT in our DFT code. rev-vdW-DF2 made the structures and vibrations, from starts that learned potentials proposed, and r²SCAN+rVV10, optB88-vdW and RPBE are single points on those structures. optB88-vdW is close kin to rev-vdW-DF2, so their agreement shows little. RPBE has no dispersion, so it binds large fragments too weakly, to the slab and to each other. A star marks what is adsorbed. Energies are electronic, with no zero-point energy unless they say so. PET-MAD ran with D3 dispersion. The slab is Rh72, with its lowest 36 atoms held, in a cell of 1.07 nm² by 25 Å, with a dipole correction. Its k-mesh is 2×2 shifted for structures and 3×3 for energies, which are extrapolated from a Gaussian smearing of 0.2 eV. Each energy had a search for lower electronic states. rev-vdW-DF2's also tested for a magnet, and the other methods have spin only where it found one. In a bond or a structure the slab's atoms are marked (s) and the layer's (l), and z is from the slab's highest atom under the layer alone. Atoms count as bonded within 1.22 times the sum of their covalent radii plus 0.1 Å, and hollows of different stacking aren't told apart. Wavenumbers are with the slab held still, so by the reduced mass the stretch of a bond to one of its atoms is too low, by up to about half where that atom is much the lighter. The layer is held still too, so the stretch of a heavy atom's bond to one of its light atoms can be several times too low. The layer's copies are spectators, and whatever the equation names is added to them. Every structure has that same count, which stay whole on the slab but are arranged anew, and its energy is taken against the layer alone, as its own search arranged it, which needn't be the lowest way. What is added can squeeze the spectators into the rest of a small cell, which can cost more than on a wide face at this coverage. Only a metal atom that is added, bare or in a complex, may bond to spectators, and not if one of its ligands is their like. Any other bond to one counts as another species, and so as another step. Whether such a layer would form, or last at a process's temperature, isn't tested here. Each reactant and product is at its lowest found, in a cell of its own with the whole layer. But Rh(CH2CHCH2)(CO)2* was sought by landing the free molecule, so a lower form may lie behind a barrier. A path may pass through such a form, and the values still count from the given one.", "the_layer_alone_in_rev-vdW-DF2": {"copies_by_their_bonds": {"O to 3 Rh": 8}}, "search": "The learned potential PET-MAD began 32 scans, tried tops in 64 further arrangements of the spectators, and refined the lowest. A further search put DFT's top on the clean face among the spectators. DFT tried only the lowest few paths, and a lower one may exist. Moves between sites, of the spectators too, are taken to be faster than the step.", "known_errors": ["Against 15 barriers of small molecules on Ru, Rh, Ir and NiAl, derived from measurements (three are those of functionals that match molecular beams, one of them RPBE), the mean absolute error was 0.41 eV (46% of the mean size) in rev-vdW-DF2, 0.50 (55%) in r²SCAN+rVV10, 0.35 (39%) in optB88-vdW and 0.16 (18%) in RPBE. On average rev-vdW-DF2 put the 7 from the gas 0.56 eV (77%) too low, the 5 splittings on the surface 0.29 eV (31%) too low and the 3 recombinations 0.28 eV (22%) too high. In rev-vdW-DF2, 29 differences between them of over 0.2 eV (0.87 on average) were 58% off, and 86% had the right sign. So rev-vdW-DF2 missed our pass mark (0.2 eV and 25%, with differences under 50% off and 85% right in sign). RPBE met it. Trends between faces are barely tested. No measured case had a halogen, a precursor or a large ligand, or was on Mo or a silicide.", "In all 26 whole reactions that were checked against tabulated enthalpies (of metal halides, carbonyls and RuO₄), all four methods put the way from the gaseous precursor to the film too far uphill, by a mean 1.6 to 1.9 eV a molecule (47% to 57% of the mean size). Their spread doesn't show this error, and how it's shared among the steps is unknown.", "That check is of clean faces. Among spectators only two values were checked, water's binding among O on Ru and CO's barrier to burning among O on Rh (with 0.44 of a layer, against the measured 0.5), and the mean absolute error was 0.18 eV (20% of the mean size) in rev-vdW-DF2, 0.33 (37%) in r²SCAN+rVV10, 0.18 (21%) in optB88-vdW and 0.27 (30%) in RPBE. These are too few for a pass.", "A lower arrangement may exist. A fragment that is no step's reactant has seldom had such a start.", "Of 161 random states and tops on covered faces, a search twice as long from another seed found one lower by over 0.1 eV for 29 (18%), by 1.12 eV at most, and only a higher one for 25. It found one for 1 of the 2 that had none.", "In 14 random cases with no spin in the narrower cells, VASP's r²SCAN+rVV10 gave the saddles' heights over their two ends within 0.008 eV of this program's on average (1.0% of their mean size), and 0.04 eV at worst."], "outcome": "The top is a saddle that was converged on DFT's forces, with a negative curvature along its mode. DFT relaxations from its two sides gave the structures before and after it. Those could stop at 0.05 eV/Å, so either may be a shelf and no true minimum.", "top_above_the_reactants_eV": {"covered": {"rev-vdW-DF2": 0.29, "r²SCAN+rVV10": 0.42, "optB88-vdW": 0.14, "RPBE": -0.04, "range": "0.46 eV, 207% of their mean size (0.28 eV without RPBE)"}, "clean": {"rev-vdW-DF2": 0.04, "r²SCAN+rVV10": 0.09, "optB88-vdW": -0.03, "RPBE": -0.15}}, "top_above_the_free_molecule_eV": {"covered": {"rev-vdW-DF2": -2.16, "r²SCAN+rVV10": -2.58, "optB88-vdW": -2.16, "RPBE": -0.24, "range": "2.34 eV, 131% of their mean size (0.42 eV without RPBE)", "signs": "agree"}, "clean": {"rev-vdW-DF2": -4.26, "r²SCAN+rVV10": -4.81, "optB88-vdW": -4.2, "RPBE": -2.45}}, "rise_of_the_top_from_the_clean_face_eV": {"rev-vdW-DF2": 2.1, "r²SCAN+rVV10": 2.23, "optB88-vdW": 2.04, "RPBE": 2.22, "range": "0.19 eV, 9% of their mean size (0.19 eV without RPBE)", "signs": "agree"}, "entrance": "PET-MAD pressed the molecule through the layer onto the slab and lifted it off in several ways, and DFT relaxed only the highest point of the lowest one or two, with the height of its centre held and springs that keep its bonds from stretching far, which can raise it. A point whose layer then moved by over 0.8 Å is passed over, so the easiest way in may be lower. It lay 3.2 Å from the slab, and at -0.37 eV against the free molecule in rev-vdW-DF2. So no clear barrier over the gas was seen, but the potential may hide one further in.", "rates": {"about": "By transition-state theory, at kT/h over the highest in free energy of the top and the two sides, with no tunnelling, diffusion or count of equivalent paths. Where two fragments meet, a constant is per site, and is to be multiplied by both coverages. The adsorbate's atoms vibrate harmonically on a rigid slab, with imaginary modes and those under 50 cm⁻¹ raised to that, which understates the entropy of what is loosely bound. They leave out the layer's own vibrations and the entropy of its arrangements. The products apart have no energy here, so no rise to them is counted.", "°C": [200, 300, 400], "forward": {"rev-vdW-DF2_zero_point_change_to_the_top_eV": -0.02, "rev-vdW-DF2_prefactor_over_the_top_at_300_°C_per_s": "2.4e+13", "log10_rate_constant_per_s": {"rev-vdW-DF2": [10.4, 11.0, 11.4], "r²SCAN+rVV10": [9.1, 9.9, 10.4], "optB88-vdW": [12.0, 12.3, 12.5], "RPBE": [13.0, 13.1, 13.1], "range": [3.9, 3.2, 2.7], "range_without_RPBE": [2.9, 2.4, 2.1]}}, "from_the_gas": {"about": "Of an ideal gas that is trapped at every collision, and then either leaves or takes this step, on 15 sites a nm². It assumes a free way to where the path begins, which may be a ready hole in the layer, so the real chance may be orders of magnitude lower.", "collisions_per_site_and_s_at_10_Pa": [5700.0, 5200.0, 4800.0], "log10_chance_per_collision_if_the_way_in_is_free": {"rev-vdW-DF2": [0.0, 0.0, 0.0], "r²SCAN+rVV10": [0.0, 0.0, 0.0], "optB88-vdW": [0.0, 0.0, 0.0], "RPBE": [-5.1, -5.3, -5.4], "range": [5.1, 5.3, 5.4], "range_without_RPBE": [0.0, 0.0, 0.0]}}}, "in_rev-vdW-DF2": {"apart": {"Rh(CH2CHCH2)(CO)2*": "Rh to 5 Rh; C to 2 Rh; C to 1 Rh (×2)"}, "along_the_path": {"before": {"eV_against_the_top_on_the_structures_mesh": -0.08, "parting_Rh1–C7_Å": 2.2, "bonded": "Rh to 5 Rh; C to 1 Rh (×3)"}, "top": {"eV_against_the_top_on_the_structures_mesh": 0.0, "parting_Rh1–C7_Å": 2.43, "bonded": "Rh to 5 Rh; C to 1 Rh (×3)"}, "after": {"eV_against_the_top_on_the_structures_mesh": -0.44, "parting_Rh1–C7_Å": 3.46, "bonded": "Rh to 5 Rh; C to 1 Rh (×4)"}}, "at_the_top": {"bonds_to_the_slab_Å": {"Rh1–Rh(s)": [2.63, 2.72, 2.77, 2.8, 2.82], "C2–Rh(s)": [2.12], "C5–Rh(s)": [2.2], "C12–Rh(s)": [2.04]}, "own_bonds_Å": {"C2–C5": 1.46, "Rh1–C7": 2.43, "C5–C7": 1.44, "Rh1–C10": 1.87, "C10–O11": 1.15, "Rh1–C12": 1.97, "C12–O13": 1.18}, "bader_charge_e": 0.08, "bader_charges_e": {"Rh1": 0.3, "C2": -0.08, "C5": -0.06, "C7": -0.11, "C10": 0.98, "O11": -1.09, "C12": 0.87, "O13": -1.07}, "work_function_eV": {"the_layer_alone": 5.71, "with_it": 5.46}, "wavenumbers_cm-1": "94i 55 66 87 97 111 122 127 158 205 251 341 367 386 398 410 431 464 475 506 680 743 888 938 942 999 1010 1170 1201 1354 1420 1424 1825 1990 2984 3013 3041 3082 3110", "to_the_nearest_spectators_Å": ["C2–O(l) 2.69", "C2–O(l) 2.80", "C12–O(l) 2.95"], "structure_Å": "Rh1 0.00 0.00 0.78; C2 1.31 -4.11 2.28; H3 2.31 -3.77 2.56; H4 1.02 -5.06 2.74; C5 0.26 -3.09 2.29; H6 -0.74 -3.43 2.58; C7 0.54 -1.69 2.44; H8 1.59 -1.41 2.49; H9 -0.13 -1.16 3.13; C10 0.84 1.18 1.96; O11 1.27 1.80 2.83; C12 -1.82 0.20 1.50; O13 -2.36 0.65 2.45; Rh(s) -1.19 0.73 -1.67; Rh(s) 0.87 -0.95 -1.71; Rh(s) 1.23 1.53 -0.98; Rh(s) -0.15 -2.65 0.17; Rh(s) -2.48 -0.91 -0.07; Rh(s) 1.58 -4.61 0.24; O(l) 1.94 -2.70 0.08; O(l) 1.84 -6.46 0.86; O(l) -3.65 2.16 0.26"}}, "notes": ["Rh(CH2CHCH2)(CO)2* is bound differently on the clean face (Rh to 5 Rh; C to 2 Rh; H to 1 Rh; C to 1 Rh (×3)), so the two faces' values are of unlike states.", "On the clean face, the Rh–C distance is already 2.75 Å in the minimum before the saddle, which is past what counts as a bond. ", "Where a top lies below the reactants or the products, the barrier is only the rise to the higher of those."], "run_times": ["a search for a fragment's layers with the learned potential PET-MAD (97 atoms): 5,657 s on 16 vCPUs (AMD EPYC).", "anneals by molecular dynamics, and relaxations with a learned potential, and not DFT (80 atoms): 47 s on one shared H100.", "relaxations with a learned potential, and not DFT (80 atoms): 1 s on one shared H100.", "rev-vdW-DF2 relaxation of a slab in our DFT code, 5 runs (80 atoms): 75 to 134 s each on 16 vCPUs (AMD EPYC).", "rev-vdW-DF2 single point on a slab in our DFT code, with a search for lower electronic states, 3 runs (80 to 93 atoms): 40 to 693 s each on 16 vCPUs (AMD EPYC, Intel Xeon).", "a search for a fragment's poses with the learned potential PET-MAD (85 atoms): 1,250 s on 16 vCPUs (AMD EPYC).", "a search for a step's saddles with the learned potential PET-MAD, 3 runs (85 to 93 atoms): 1,206 to 1,884 s each on 16 vCPUs (AMD EPYC, Intel Xeon).", "a search for a fragment's poses among spectators with the learned potential PET-MAD (93 atoms): 792 s on 16 vCPUs (AMD EPYC).", "rev-vdW-DF2 search for a saddle and its ends in our DFT code, with the learned potential PET-MAD choosing the steps, 3 runs (93 atoms): 828 to 3,167 s each on 16 vCPUs (AMD EPYC, Intel Xeon).", "r²SCAN+rVV10 single point on a slab in our DFT code, with a search for lower electronic states, 2 runs (80 to 93 atoms): 245 to 256 s each on 16 vCPUs (AMD EPYC).", "optB88-vdW single point on a slab in our DFT code, with a search for lower electronic states, 2 runs (80 to 93 atoms): 59 to 72 s each on 16 vCPUs (AMD EPYC).", "RPBE single point on a slab in our DFT code, with a search for lower electronic states, 2 runs (80 to 93 atoms): 46 to 112 s each on 16 vCPUs (AMD EPYC, Intel Xeon).", "rev-vdW-DF2 force constants of an adsorbate by finite differences in our DFT code, 3 runs (93 atoms): 462 to 1,088 s each on 16 vCPUs (AMD EPYC, Intel Xeon)."]}